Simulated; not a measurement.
{"formula": "LaPt2Cu3", "space_group": "Cmmm", "property": "optical response and colour of a metal", "method": {"name": "r²SCAN", "program": "dft", "known_error": "In our tests on 21 metals, its reflectance near 633 nm missed the measured one by 4 percentage points in the median, but by 19 to 28 in copper, TiN and AuAl₂, and in an earlier test by 38 in VN."}, "notes": ["The spectrum is that of independent particles, without local fields or spin–orbit coupling. The free electrons' damping isn't calculated, but taken as 0.1 eV. The transitions between bands are smeared by 0.1 eV, and their lifetimes, which would smooth peaks and dips, are left out.", "A reflectance is a flat surface's at normal incidence, and the colour is that of its mirror reflection in daylight. They and ε are means over polarisations. The film is free-standing and has that mean ε, and the sunlight is AM1.5G. The sphere is far smaller than the wavelength, and a value for a range is a mean over photon energy.", "r²SCAN puts the filled d bands of Cu too high, so any transitions from them begin too low, in a true metal by some tenths of an eV. r²SCAN misplaces the f levels of La, so the transitions from or to them are unreliable.", "The lowest plasmon is taken as the first energy at which ε₁ rises through zero with an ε₂ under 2, or under 5 if that zero is sharp. The strongest peak of energy loss can lie far higher. Over 8 eV ε₁ often grazes zero, so the plasmon can be many eV wide, and another zero could have counted. Its energy hasn't been tested against measurement."], "values": {"unscreened_plasma_energy_of_free_electrons_eV": 4.49, "least_unscreened_plasma_energy_over_polarisations_eV": 3.42, "polarisation_of_plasmon_and_onset": "along c", "lowest_plasmon_eV": 23.15, "interband_onset_eV": null, "reflectance_percent": {"450 nm": 55, "550 nm": 62, "633 nm": 61, "650 nm": 61}, "permittivity_at_633_nm": {"ε1": -4.2, "ε2": 26}, "interband_ε2": {"0.5 eV": 42, "0.75 eV": 46, "1 eV": 34, "1.25 eV": 25, "1.5 eV": 26, "2 eV": 26, "3 eV": 13, "5 eV": 6.6}, "plasmonic_quality_−ε1/ε2_at_633_nm": 0.16, "colour_CIELAB": {"L*": 82, "a*": -1, "b*": 5, "C*": 5}, "sunlight_absorbed_by_an_opaque_piece_percent": 39, "daylight_through_a_10_nm_film_percent": 21, "width_of_hyperbolic_range_eV": 0.0, "absorption_of_a_small_sphere_in_water_um2_per_um3": {"400 to 700 nm": 16, "700 to 1350 nm": 4.3}, "mean_interband_ε2_from_800_to_2500_nm": 35}, "structure": {"cell": {"a": 5.553, "b": 8.772, "c": 4.068}, "sites": [["La", "2a", 0, 0, 0], ["Pt", "4f", 0.25, 0.25, 0.5], ["Cu", "2c", 0.5, 0, 0.5], ["Cu", "4i", 0, 0.3433, 0]], "relaxed_in": "r²SCAN", "starting_structure": "a guess, made by putting other elements into another crystal's structure, and relaxing or resizing it with learned potentials"}, "ground_state": {"method": "r²SCAN", "program": "dft", "energy_above_hull_meV_per_atom": 0, "magnetic_order": "none"}, "notes_on_the_results": {"notes": ["The free electrons' plasma energy is 4.49 eV (3.4 along a, 4.0 along b and 5.7 along c). The plasmon is given for light polarised along c, where the crystal conducts best. That polarisation's ε₁ first rises through zero at 3.98 eV, but with an ε₂ of 6.0 that is too damped to count as a plasmon. The lowest zero that is sharp, or has little loss, is the plasmon at 23.15 eV.", "Up to 8 eV, the mean ε₂ of the transitions between bands has local peaks of 46 at 0.7 eV and 30 at 1.7 eV. For light polarised along c, the ε₂ of the transitions between bands is already over 1 at 0.3 eV, the lowest energy that is looked at, so no onset is given. A clear window, in which it stays under 1 just above the plasmon, is looked for only where the plasmon lies under 5 eV.", "At 633 nm, by axis, ε is −2.6 + 36i along a, 0.73 + 22i along b and −11 + 21i along c. Depending on the polarisation, it reflects 64% along a, 55% along b and 66% along c, a contrast of 11 points.", "The absorption of a small sphere of it in water has no strong, clear peak between 0.5 and 5 eV, but rises to 75 μm² per μm³ by 5 eV. The sphere's plasmon needs ε₁ near −3.5 and a small ε₂.", "From 0.53 eV to 2.04 eV, ε₁ is negative for one polarisation and positive for another, and that is the widest of several such stretches. But to count as hyperbolic it has to be larger in size than ε₂ in both, and no such range is 0.05 eV wide. Within that stretch it comes nearest at 1.28 eV, where ε is 16 + 23i along a, 0.27 + 29i along b and −17 + 25i along c."]}, "run_times": {"this_property": ["r²SCAN single point with independent-particle optics (6 atoms, 648 k-points, 53 empty bands): 25 min on 4 vCPUs (AMD EPYC)."]}}